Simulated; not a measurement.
{"formula": "BiInS3", "space_group": "Pnma", "property": "point defect", "of": {"defect": "Bi on In's site"}, "method": {"name": "HSE06 supercell at one k-point, with the atoms held where r²SCAN+rVV10 left them after a search in PBEsol, and corrected for its size", "program": "VASP 6.6.1, with our DFT code for the band gap and the permittivities, and pydefect 0.10.1 for the correction", "known_error": "This sort of defect wasn't checked systematically, but donors' levels deeper than 0.1 eV were 0.3 eV from measured ones on average, and anion vacancies' 0.5 eV."}, "notes": ["Charges from +2 to 0 were calculated, in a supercell of 60 atoms whose images lie 10.1 Å apart. There, at one mean-value k-point, away from Γ, VASP relaxed eight defect structures with PBEsol, and then, with r²SCAN+rVV10, the best at each charge that the defect held. A relaxation stops, often at its first step in the second functional, once it is predicted to gain under 4 meV more in the first or 8 meV in the second, and that gain is counted. One that runs out of steps may have up to 50 meV left. The size correction (after Kumagai and Oba) uses a static permittivity of 18 to 35 by axis.", "Only the nearest neighbours are listed, so longer bonds may be left out.", "The remaining notes are on the crystal's structure and ground state.", "Without spin–orbit coupling, the gap in r²SCAN+rVV10 of a compound of Pb, Bi or Po can be far wider than the real one, as it is in PbTe and Bi₂Te₃.", "With spin–orbit coupling a gap in r²SCAN+rVV10 is usually too narrow, so it needn't be nearer the real one than the gap without."], "caution": "Some of these results are doubtful; see the notes after them.", "structure": {"cell": {"a": 9.333, "b": 3.903, "c": 13.11}, "sites": [["Bi", "4c", 0.0166, 0.25, 0.155], ["In", "4c", 0.1571, 0.25, 0.5428], ["S", "4c", 0.1605, 0.25, 0.9776], ["S", "4c", 0.3053, 0.25, 0.7095], ["S", "4c", 0.4965, 0.25, 0.1153]], "relaxed_in": "r²SCAN+rVV10", "starting_structure": "a calculated one from the Alexandria database"}, "values": {"host_band_gap_eV": 2.17, "stable_charges": [2, 1, 0], "further_charges_may_be_stable": true, "transition_levels": [{"charges": "+2/+1", "above_valence_band_eV": 0.29, "below_conduction_band_eV": 1.89}, {"charges": "+1/0", "above_valence_band_eV": 0.54, "below_conduction_band_eV": 1.64}]}, "ground_state": {"method": "r²SCAN+rVV10", "program": "our DFT code", "energy_above_hull_meV_per_atom": 0, "magnetic_order": "none"}, "notes_on_the_results": {"notes": ["VASP then ran HSE06 on three of the defect's structures and on the perfect cell, with the atoms held. Those are the states that were stable in r²SCAN or might become so, and the hybrid hasn't tested any other charge. The valence-band top is the perfect cell's highest level, moved by r²SCAN's step from its k-point to the true top, and the gap of 2.2 eV is HSE06's by our DFT code. These values leave out spin–orbit coupling, which narrows the ground state's gap by 0.32 eV.", "As the Fermi level rises through the gap, the defect's charge goes from +2 to +1, then 0. (+2/+1) lies 0.29 eV above the valence-band top and 1.89 eV below the conduction-band bottom. (+1/0) lies 0.54 eV above the valence-band top and 1.64 eV below the conduction-band bottom. No negative state was found to be stable in the gap.", "Counting from the valence-band top, the study from r²SCAN+rVV10's energies, in the same gap, has (+2/+1) at 0.35 eV; (+1/0) at 0.59 eV.", "At a charge of +2, it has 6 S at 2.62 to 2.76 Å, where In had 6 S at 2.56 to 2.73 Å. At a charge of +1, with one unpaired electron and 73% of the atoms' spin on six S, it has 6 S at 2.66 to 2.82 Å, where In had 6 S at 2.56 to 2.73 Å. At a charge of 0, it has 6 S at 2.71 to 2.88 Å, where In had 6 S at 2.56 to 2.73 Å.", "No run was made at a negative charge, since the search stops where PBEsol shows no level of the defect's own for more electrons, so such a state isn't ruled out. That near the valence-band top, and at so high a charge, (+2/+1) may not lie in the gap at all, given the error of the correction for the cell's size.", "The remaining notes are on the crystal's structure and ground state.", "Learned potentials relaxed some other structures of this formula and put them higher, and DFT didn't calculate them, so one may still be lower."]}, "run_times": {"this_property": ["Our DFT code, r²SCAN single point, 2 runs (20 atoms): 10 s (20 k-points) and 20 s (84 k-points) on 4 vCPUs (AMD EPYC).", "Our DFT code, r²SCAN single point with band energies, 2 runs (20 atoms, 20 k-points): 10 s (bands at 32 k-points) and 13 s (bands at 67 k-points) on 16 vCPUs (AMD EPYC).", "Our DFT code, r²SCAN single point with band energies, 3 runs (20 atoms): from 15 s (20 k-points, bands at 10 k-points) to 16 s (20 k-points, bands at 17 k-points) on 4 vCPUs (AMD EPYC), summing to 46 s.", "Our DFT code, HSE06 single point with band energies (20 atoms, 24 k-points, bands at 3 k-points): 90 s on 32 vCPUs (AMD EPYC).", "Our DFT code, r²SCAN DFPT Γ-point phonons, permittivity and Born charges with their ground state (20 atoms, 36 k-points, further k-points of its own for the field's response): 70 s on 16 vCPUs (AMD EPYC).", "pydefect, finite-size charge corrections, 7 runs: 2 to 3 s each on 4 vCPUs (AMD EPYC), summing to 15 s.", "Its runs, timed or not, include those on the perfect crystal, and the semilocal search for the defect's structures."]}}